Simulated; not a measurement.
{"formula": "CuInSeS", "space_group": "I2_12_12_1", "property": "Seebeck coefficient against doping and temperature", "of": {"carriers": "holes"}, "method": {"name": "Boltzmann equation at a constant relaxation time, on r²SCAN's bands with spin–orbit coupling", "program": "The DFT code and BoltzTraP2 26.3.1", "known_error": "In our tests on 18 doped crystals with gaps under 1 eV in r²SCAN, it missed 76 measured coefficients by 24 μV/K in the median, and nine in ten by under 100."}, "notes": ["BoltzTraP2 interpolated the bands from 209 k-points that symmetry leaves distinct, and misses further points near the edges by about 3 meV.", "The undoped values hang on the gap, and the coefficient above all on the assumption that electrons and holes have the same relaxation time. At 300 K they hold only for a perfect crystal, since a real one's defects can outnumber so few carriers.", "Each mass is that of one parabolic band with as many holes and the same conductivity or Seebeck coefficient. Those are of the holes alone, and count the undoped crystal's own among them.", "The values without an axis are for grains of all orientations side by side.", "While one sign of carrier conducts, the coefficient depends on how the relaxation time changes with energy, and not on its length. The second set of values has scattering in proportion to the density of states, which in doped crystals missed measurements by more, nearly always falling short, and sometimes had the wrong sign.", "Doping only moves the Fermi level in the static crystal's bands, which is crude at 10²¹ per cm³. Phonon drag and polarons are left out, and whether the crystal can be so doped or so heated isn't calculated.", "The remaining notes are on the crystal's structure and ground state.", "r²SCAN puts Cu's and Ag's filled d levels too high, so such a compound's gap is typically 0.6 to 1.1 eV too narrow, and can close."], "caution": "Some of these results are doubtful; see the notes after them.", "structure": {"cell": {"a": 5.654, "b": 5.663, "c": 11.411}, "sites": [["Cu", "4c", 0, 0.25, 0.1399], ["In", "4c", 0, 0.25, 0.6274], ["Se", "4b", 0.25, 0.464, 0], ["S", "4a", 0.2276, 0, 0.25]], "relaxed_in": "r²SCAN", "starting_structure": "a calculated one from the Materials Project"}, "values": {"net_doping_per_cm3": [1e+18, 1e+19, 1e+20, 1e+21], "seebeck_coefficient_microvolt_per_K": {"300 K": [474, 381, 208, 74], "600 K": [-104, 236, 298, 131], "900 K": [-89, -16, 301, 168]}, "seebeck_coefficient_with_scattering_by_density_of_states_microvolt_per_K": {"300 K": [-402, 136, 115, 39], "600 K": [-130, -217, -113, 68], "900 K": [-79, -105, -201, 20]}, "seebeck_coefficient_by_axis_microvolt_per_K": {"a": {"300 K": [480, 390, 212, 73], "600 K": [-106, 236, 299, 128], "900 K": [-91, -20, 298, 164]}, "b": {"300 K": [476, 386, 210, 75], "600 K": [-107, 234, 300, 132], "900 K": [-90, -19, 302, 170]}, "c": {"300 K": [467, 368, 203, 73], "600 K": [-100, 238, 296, 131], "900 K": [-84, -11, 302, 170]}}, "conductivity_over_relaxation_time_1e18_per_ohm_m_s": {"300 K": [0.033, 0.29, 2.8, 26], "600 K": [0.49, 0.41, 2.6, 24], "900 K": [1.6, 1.3, 2.6, 22]}, "conductivity_over_relaxation_time_by_axis_1e18_per_ohm_m_s": {"a": {"300 K": [0.03, 0.27, 2.7, 26], "600 K": [0.47, 0.39, 2.6, 24], "900 K": [1.6, 1.3, 2.5, 21]}, "b": {"300 K": [0.033, 0.29, 2.9, 27], "600 K": [0.51, 0.42, 2.7, 25], "900 K": [1.7, 1.4, 2.7, 23]}, "c": {"300 K": [0.035, 0.31, 2.8, 25], "600 K": [0.48, 0.4, 2.6, 24], "900 K": [1.6, 1.3, 2.5, 21]}}, "undoped_seebeck_coefficient_microvolt_per_K": {"300 K": -260, "600 K": -128, "900 K": -94}, "undoped_seebeck_coefficient_with_scattering_by_density_of_states_microvolt_per_K": {"300 K": -259, "600 K": -114, "900 K": -76}, "undoped_seebeck_coefficient_by_axis_microvolt_per_K": {"a": {"300 K": -262, "600 K": -130, "900 K": -96}, "b": {"300 K": -263, "600 K": -130, "900 K": -95}, "c": {"300 K": -254, "600 K": -125, "900 K": -89}}, "undoped_conductivity_over_relaxation_time_1e18_per_ohm_m_s": {"300 K": 0.036, "600 K": 0.57, "900 K": 1.7}, "undoped_conductivity_over_relaxation_time_by_axis_1e18_per_ohm_m_s": {"a": {"300 K": 0.035, "600 K": 0.55, "900 K": 1.7}, "b": {"300 K": 0.038, "600 K": 0.6, "900 K": 1.8}, "c": {"300 K": 0.036, "600 K": 0.56, "900 K": 1.6}}, "undoped_carriers_of_each_sign_per_cm3": {"300 K": 7.8e+16, "600 K": 1.8e+18, "900 K": 7.5e+18}, "fermi_level_below_the_valence_band_top_eV": {"300 K": [-0.09, -0.03, 0.04, 0.17], "600 K": [-0.22, -0.14, -0.02, 0.15], "900 K": [-0.3, -0.25, -0.1, 0.11]}, "conductivity_mass_in_electron_masses": {"300 K": [0.96, 0.97, 1.0, 1.1], "600 K": [1.1, 1.1, 1.1, 1.2], "900 K": [1.2, 1.2, 1.2, 1.3]}, "seebeck_mass_in_electron_masses": {"300 K": [1.9, 1.9, 2.2, 2.5], "600 K": [2.4, 2.4, 2.4, 2.5], "900 K": [2.4, 2.4, 2.4, 2.4]}, "highest_power_factor_over_relaxation_time_1e10_W_per_m_K2_s": {"300 K": 16, "600 K": 42, "900 K": 61}, "doping_at_that_power_factor_per_cm3": {"300 K": 4e+20, "600 K": 8e+20, "900 K": 1e+21}, "seebeck_coefficient_at_that_power_factor_microvolt_per_K": {"300 K": 117, "600 K": 146, "900 K": 168}, "gap_of_these_bands_eV": 0.19}, "ground_state": {"method": "r²SCAN", "program": "dft", "energy_above_hull_meV_per_atom": 5, "magnetic_order": "none"}, "notes_on_the_results": {"notes": ["The undoped crystal's own electrons and holes change the coefficient by 10 μV/K or more up to 10¹⁸ per cm³ at 300 K, up to 10¹⁹ at 600 K and up to 10²⁰ at 900 K, and the second set's often at heavier doping and lower temperature too. Those values, of which some even have their sign reversed, hang on the gap, and on giving electrons and holes the same relaxation time. r²SCAN usually makes a gap too narrow. HSE06 gives these bands a gap of 0.97 eV.", "The bands have a gap of 0.19 eV, against a gap of 0.20 eV without spin–orbit coupling.", "Within 0.3 eV of their top, the valence bands have maxima at Γ (one valley), at Γ (one valley, 0.04 eV lower) and at Γ (one valley, 0.07 eV lower).", "The highest power factor is sought among the dopings of 10¹⁷ to 10²¹ per cm³ that give the coefficient the carriers' own sign, and leave the Fermi level within 0.5 eV of the gap. At 900 K it is still rising at one of those limits."]}, "run_times": {"this_property": ["r²SCAN+SOC single point with band energies, 4 runs (8 atoms, 96 k-points): from 15 s (bands at 17 k-points) to 35 s (bands at 103 k-points) on 16 vCPUs (AMD EPYC), summing to 99 s.", "BoltzTraP2, band interpolation and Boltzmann transport (8 atoms, 12 bands, 209 irreducible k-points): 13 s on 4 vCPUs (AMD EPYC).", "BoltzTraP2, band interpolation and search for valleys (8 atoms, 12 bands, 209 irreducible k-points): 9 s on 4 vCPUs (AMD EPYC).", "Together these used 28 vCPU-minutes."]}}